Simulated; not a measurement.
{"material": "amorphous Mg₂Nb₂O₇ on GaN", "family": "amorphous insulators on GaN and silicon carbide", "design": {"channel": "GaN", "host": "Mg", "guest": "Nb", "share": 0.5, "nitrogen": 0}, "what": "one periodic stack of amorphous Mg₂Nb₂O₇ and GaN(0001), with two interfaces", "formula": "Ga120Mg20Nb20H18N120O79", "method": "Quenched from the melt with the learned potential PET-MAD, and partly relaxed in r²SCAN with the channel's inner planes held. The barriers use this stack's line-up, HSE06 edges for the channel, and dielectric-dependent PBE0 edges for the vibrating glass. The channel is two mirrored halves, whose backs are capped with hydrogen and face each other across a gap.", "check_against_measurements": {"summary": "Barriers for holes were compared with 18 photoemission values from three groups, mostly of simple oxides on GaN. A change of insulator within one group's values was 0.63 eV off, against 1.03 eV for predicting no change, but among the metal oxides alone it was hardly better than predicting no change. Barriers for electrons failed the same check (1.6 eV off, no better than no change), and oxynitrides, the interface's own dipole and the other properties are unchecked.", "properties": {"barrier for holes": {"bar": "missed, with an error in a change of 0.63 eV, where 0.5 was allowed and predicting no change gives 1.03", "least_change_taken_as_resolved": "0.65 eV"}}, "failed": {"barrier for electrons": "an error in a change of 1.63 eV, against a bar of 0.50 and 1.60 for predicting no change"}}, "known_limit": "Against 12 measured cases on GaN and SiC, ten of this method's conduction edges were within about 0.8 eV, as often high as low. MgO's was about 3 eV too low, and that of an oxide of Al and Ti 1.5 eV too high. So a change in the barrier for electrons between insulators was no better than predicting none.", "caveats": ["By our own rule, a cell is partly crystallised if its cations' strongest Bragg peak is over half a perfect crystal's. Glassy ones have 0.15 to 0.4 of it, and some lie between.", "The hybrid's gaps of these glasses can miss those of real films by about 2 eV either way. Silica's is 9.9 eV against a measured 8.9 (Afanas'ev and Stesmans, 2000), and MgO's barriers on GaN are 2.3 eV for holes and 0.1 for electrons, against a measured 1.2 and 2.8 (Supardan and colleagues, 2019)."], "against_photoemission": "This very pair wasn't compared. In the check's MgO on GaN, the insulator's conduction edge over the channel's valence edge is 2.91 eV below one group's measured value, and the barrier for holes is 1.12 eV above one group's measured value. This design may miss by another amount.", "quench_ps": 13.8, "partly_crystallised": false, "strongest_bragg_peak_of_the_cations": 0.423, "barriers_ev": {"electrons": 0.819, "holes": 1.706}, "r2scan_gap_at_one_k_point_ev": 2.259, "largest_force_left_ev_angstrom": 0.893, "structure_from_learned_potential": {"lattice_angstrom": [[9.567, 5.524, 0.0], [-9.567, 5.524, 0.0], [0.0, 0.0, 46.94]], "sites_fractional": [["Ga", 0.0045, 0.5054, 0.5976], ["Ga", 0.1693, 0.8363, 0.5974], ["Ga", 0.0012, 0.0025, 0.5958], ["Ga", 0.1687, 0.3361, 0.5976], ["Ga", 0.3338, 0.6701, 0.5968], ["Ga", 0.3322, 0.1677, 0.5968], ["Ga", 0.5022, 0.5043, 0.598], ["Ga", 0.6689, 0.8377, 0.5967], ["Ga", 0.502, 0.0044, 0.5985], ["Ga", 0.6684, 0.3324, 0.5991], ["Ga", 0.8306, 0.6693, 0.5975], ["Ga", 0.8367, 0.1698, 0.5946], ["N", 0.1689, 0.6709, 0.5831], ["N", 0.3349, 0.0027, 0.5837], ["N", 0.1673, 0.1701, 0.5831], ["N", 0.3348, 0.5029, 0.5842], ["N", 0.5012, 0.8366, 0.5841], ["N", 0.5025, 0.3359, 0.5854], ["N", 0.6657, 0.6696, 0.5832], ["N", 0.8347, 0.0011, 0.5825], ["N", 0.6685, 0.169, 0.5836], ["N", 0.8337, 0.5015, 0.5855], ["N", 0.001, 0.834, 0.584], ["N", 0.0043, 0.3391, 0.5839], ["Ga", 0.1671, 0.6674, 0.5421], ["Ga", 0.3336, 1.0, 0.5424], ["Ga", 0.1668, 0.1673, 0.542], ["Ga", 0.3337, 0.5004, 0.5426], ["Ga", 0.5002, 0.834, 0.5426], ["Ga", 0.5007, 0.3338, 0.543], ["Ga", 0.6664, 0.6671, 0.5421], ["Ga", 0.8333, 0.9995, 0.5416], ["Ga", 0.6661, 0.1667, 0.5423], ["Ga", 0.8333, 0.5, 0.5431], ["Ga", 0.0003, 0.8331, 0.5424], ["Ga", 0.0014, 0.3347, 0.5422], ["N", 0.0, 0.5, 0.5288], ["N", 0.1667, 0.8333, 0.5288], ["N", 0.0, 0.0, 0.5288], ["N", 0.1667, 0.3333, 0.5288], ["N", 0.3333, 0.6667, 0.5288], ["N", 0.3333, 0.1667, 0.5288], ["N", 0.5, 0.5, 0.5288], ["N", 0.6667, 0.8333, 0.5288], ["N", 0.5, 0.0, 0.5288], ["N", 0.6667, 0.3333, 0.5288], ["N", 0.8333, 0.6667, 0.5288], ["N", 0.8333, 0.1667, 0.5288], ["Ga", 0.0, 0.5, 0.4871], ["Ga", 0.1667, 0.8333, 0.4871], ["Ga", 0.0, 0.0, 0.4871], ["Ga", 0.1667, 0.3333, 0.4871], ["Ga", 0.3333, 0.6667, 0.4871], ["Ga", 0.3333, 0.1667, 0.4871], ["Ga", 0.5, 0.5, 0.4871], ["Ga", 0.6667, 0.8333, 0.4871], ["Ga", 0.5, 0.0, 0.4871], ["Ga", 0.6667, 0.3333, 0.4871], ["Ga", 0.8333, 0.6667, 0.4871], ["Ga", 0.8333, 0.1667, 0.4871], ["N", 0.1667, 0.6667, 0.4734], ["N", 0.3333, 1.0, 0.4734], ["N", 0.1667, 0.1667, 0.4734], ["N", 0.3333, 0.5, 0.4734], ["N", 0.5, 0.8333, 0.4734], ["N", 0.5, 0.3333, 0.4734], ["N", 0.6667, 0.6667, 0.4734], ["N", 0.8333, 1.0, 0.4734], ["N", 0.6667, 0.1667, 0.4734], ["N", 0.8333, 0.5, 0.4734], ["N", 0.0, 0.8333, 0.4734], ["N", 1.0, 0.3333, 0.4734], ["Ga", 0.1667, 0.6667, 0.4317], ["Ga", 0.3333, 1.0, 0.4317], ["Ga", 0.1667, 0.1667, 0.4317], ["Ga", 0.3333, 0.5, 0.4317], ["Ga", 0.5, 0.8333, 0.4317], ["Ga", 0.5, 0.3333, 0.4317], ["Ga", 0.6667, 0.6667, 0.4317], ["Ga", 0.8333, 1.0, 0.4317], ["Ga", 0.6667, 0.1667, 0.4317], ["Ga", 0.8333, 0.5, 0.4317], ["Ga", 0.0, 0.8333, 0.4317], ["Ga", 1.0, 0.3333, 0.4317], ["N", 0.0, 0.5, 0.4181], ["N", 0.1667, 0.8333, 0.4181], ["N", 0.0, 0.0, 0.4181], ["N", 0.1667, 0.3333, 0.4181], ["N", 0.3333, 0.6667, 0.4181], ["N", 0.3333, 0.1667, 0.4181], ["N", 0.5, 0.5, 0.4181], ["N", 0.6667, 0.8333, 0.4181], ["N", 0.5, 0.0, 0.4181], ["N", 0.6667, 0.3333, 0.4181], ["N", 0.8333, 0.6667, 0.4181], ["N", 0.8333, 0.1667, 0.4181], ["Ga", 0.0, 0.5, 0.3764], ["Ga", 0.1667, 0.8333, 0.3764], ["Ga", 0.0, 0.0, 0.3764], ["Ga", 0.1667, 0.3333, 0.3764], ["Ga", 0.3333, 0.6667, 0.3764], ["Ga", 0.3333, 0.1667, 0.3764], ["Ga", 0.5, 0.5, 0.3764], ["Ga", 0.6667, 0.8333, 0.3764], ["Ga", 0.5, 0.0, 0.3764], ["Ga", 0.6667, 0.3333, 0.3764], ["Ga", 0.8333, 0.6667, 0.3764], ["Ga", 0.8333, 0.1667, 0.3764], ["N", 0.1667, 0.6667, 0.3628], ["N", 0.3333, 1.0, 0.3628], ["N", 0.1667, 0.1667, 0.3628], ["N", 0.3333, 0.5, 0.3628], ["N", 0.5, 0.8333, 0.3628], ["N", 0.5, 0.3333, 0.3628], ["N", 0.6667, 0.6667, 0.3628], ["N", 0.8333, 1.0, 0.3628], ["N", 0.6667, 0.1667, 0.3628], ["N", 0.8333, 0.5, 0.3628], ["N", 0.0, 0.8333, 0.3628], ["N", 1.0, 0.3333, 0.3628], ["H", 0.3333, 1.0, 0.341], ["H", 0.1667, 0.1667, 0.341], ["H", 0.3333, 0.5, 0.341], ["H", 0.5, 0.8333, 0.341], ["H", 0.6667, 0.6667, 0.341], ["H", 0.6667, 0.1667, 0.341], ["H", 0.8333, 0.5, 0.341], ["H", 0.0, 0.8333, 0.341], ["H", 1.0, 0.3333, 0.341], ["Ga", 0.0008, 0.5066, 0.0004], ["Ga", 0.1673, 0.8334, 0.0003], ["Ga", 0.0038, 0.0034, 0.9986], ["Ga", 0.1705, 0.3357, 0.9995], ["Ga", 0.3311, 0.6687, 0.0001], ["Ga", 0.3355, 0.174, 0.0031], ["Ga", 0.5014, 0.5032, 0.9993], ["Ga", 0.6662, 0.8337, 0.9992], ["Ga", 0.4989, 0.0027, 0.9999], ["Ga", 0.6651, 0.3352, 0.9975], ["Ga", 0.8286, 0.6676, 0.0007], ["Ga", 0.8341, 0.1631, 0.9992], ["N", 0.1674, 0.6693, 0.0148], ["N", 0.3328, 0.0024, 0.0137], ["N", 0.1653, 0.1683, 0.0142], ["N", 0.3347, 0.5031, 0.0134], ["N", 0.5002, 0.8367, 0.0129], ["N", 0.5045, 0.3402, 0.0144], ["N", 0.6636, 0.6687, 0.0143], ["N", 0.8345, 0.997, 0.0135], ["N", 0.6676, 0.1684, 0.0124], ["N", 0.8304, 0.5003, 0.013], ["N", 0.0003, 0.835, 0.0131], ["N", 0.001, 0.336, 0.0128], ["Ga", 0.1668, 0.6668, 0.0557], ["Ga", 0.3333, 0.9997, 0.0554], ["Ga", 0.1655, 0.1667, 0.0555], ["Ga", 0.3337, 0.5002, 0.055], ["Ga", 0.5004, 0.8338, 0.0549], ["Ga", 0.5019, 0.3355, 0.0555], ["Ga", 0.666, 0.667, 0.0554], ["Ga", 0.8336, 0.9993, 0.0549], ["Ga", 0.6672, 0.1674, 0.0545], ["Ga", 0.8326, 0.4995, 0.0548], ["Ga", 0.0001, 0.8339, 0.0549], ["Ga", 0.0003, 0.3336, 0.0546], ["N", 0.0, 0.5, 0.069], ["N", 0.1667, 0.8333, 0.069], ["N", 0.0, 0.0, 0.069], ["N", 0.1667, 0.3333, 0.069], ["N", 0.3333, 0.6667, 0.069], ["N", 0.3333, 0.1667, 0.069], ["N", 0.5, 0.5, 0.069], ["N", 0.6667, 0.8333, 0.069], ["N", 0.5, 0.0, 0.069], ["N", 0.6667, 0.3333, 0.069], ["N", 0.8333, 0.6667, 0.069], ["N", 0.8333, 0.1667, 0.069], ["Ga", 0.0, 0.5, 0.1107], ["Ga", 0.1667, 0.8333, 0.1107], ["Ga", 0.0, 0.0, 0.1107], ["Ga", 0.1667, 0.3333, 0.1107], ["Ga", 0.3333, 0.6667, 0.1107], ["Ga", 0.3333, 0.1667, 0.1107], ["Ga", 0.5, 0.5, 0.1107], ["Ga", 0.6667, 0.8333, 0.1107], ["Ga", 0.5, 0.0, 0.1107], ["Ga", 0.6667, 0.3333, 0.1107], ["Ga", 0.8333, 0.6667, 0.1107], ["Ga", 0.8333, 0.1667, 0.1107], ["N", 0.1667, 0.6667, 0.1243], ["N", 0.3333, 1.0, 0.1243], ["N", 0.1667, 0.1667, 0.1243], ["N", 0.3333, 0.5, 0.1243], ["N", 0.5, 0.8333, 0.1243], ["N", 0.5, 0.3333, 0.1243], ["N", 0.6667, 0.6667, 0.1243], ["N", 0.8333, 1.0, 0.1243], ["N", 0.6667, 0.1667, 0.1243], ["N", 0.8333, 0.5, 0.1243], ["N", 0.0, 0.8333, 0.1243], ["N", 1.0, 0.3333, 0.1243], ["Ga", 0.1667, 0.6667, 0.166], ["Ga", 0.3333, 1.0, 0.166], ["Ga", 0.1667, 0.1667, 0.166], ["Ga", 0.3333, 0.5, 0.166], ["Ga", 0.5, 0.8333, 0.166], ["Ga", 0.5, 0.3333, 0.166], ["Ga", 0.6667, 0.6667, 0.166], ["Ga", 0.8333, 1.0, 0.166], ["Ga", 0.6667, 0.1667, 0.166], ["Ga", 0.8333, 0.5, 0.166], ["Ga", 0.0, 0.8333, 0.166], ["Ga", 1.0, 0.3333, 0.166], ["N", 0.0, 0.5, 0.1796], ["N", 0.1667, 0.8333, 0.1796], ["N", 0.0, 0.0, 0.1796], ["N", 0.1667, 0.3333, 0.1796], ["N", 0.3333, 0.6667, 0.1796], ["N", 0.3333, 0.1667, 0.1796], ["N", 0.5, 0.5, 0.1796], ["N", 0.6667, 0.8333, 0.1796], ["N", 0.5, 0.0, 0.1796], ["N", 0.6667, 0.3333, 0.1796], ["N", 0.8333, 0.6667, 0.1796], ["N", 0.8333, 0.1667, 0.1796], ["Ga", 0.0, 0.5, 0.2213], ["Ga", 0.1667, 0.8333, 0.2213], ["Ga", 0.0, 0.0, 0.2213], ["Ga", 0.1667, 0.3333, 0.2213], ["Ga", 0.3333, 0.6667, 0.2213], ["Ga", 0.3333, 0.1667, 0.2213], ["Ga", 0.5, 0.5, 0.2213], ["Ga", 0.6667, 0.8333, 0.2213], ["Ga", 0.5, 0.0, 0.2213], ["Ga", 0.6667, 0.3333, 0.2213], ["Ga", 0.8333, 0.6667, 0.2213], ["Ga", 0.8333, 0.1667, 0.2213], ["N", 0.1667, 0.6667, 0.235], ["N", 0.3333, 1.0, 0.235], ["N", 0.1667, 0.1667, 0.235], ["N", 0.3333, 0.5, 0.235], ["N", 0.5, 0.8333, 0.235], ["N", 0.5, 0.3333, 0.235], ["N", 0.6667, 0.6667, 0.235], ["N", 0.8333, 1.0, 0.235], ["N", 0.6667, 0.1667, 0.235], ["N", 0.8333, 0.5, 0.235], ["N", 0.0, 0.8333, 0.235], ["N", 1.0, 0.3333, 0.235], ["H", 0.3333, 1.0, 0.2567], ["H", 0.1667, 0.1667, 0.2567], ["H", 0.3333, 0.5, 0.2567], ["H", 0.5, 0.8333, 0.2567], ["H", 0.6667, 0.6667, 0.2567], ["H", 0.6667, 0.1667, 0.2567], ["H", 0.8333, 0.5, 0.2567], ["H", 0.0, 0.8333, 0.2567], ["H", 1.0, 0.3333, 0.2567], ["O", 0.6921, 0.5665, 0.6895], ["Mg", 0.4987, 0.8498, 0.6581], ["O", 0.185, 0.0261, 0.6839], ["Mg", 0.7507, 0.4057, 0.9228], ["O", 0.6568, 0.3589, 0.7639], ["O", 0.243, 0.7459, 0.8061], ["O", 0.509, 0.6766, 0.9145], ["O", 0.1021, 0.8619, 0.7766], ["O", 0.4429, 0.3969, 0.793], ["O", 0.5918, 0.2168, 0.9092], ["O", 0.208, 0.562, 0.688], ["O", 0.8093, 0.6819, 0.9623], ["O", 0.7423, 0.1455, 0.7986], ["O", 0.3263, 0.6785, 0.9608], ["Nb", 0.585, 0.0276, 0.8201], ["O", 0.8328, 0.8255, 0.916], ["O", 0.8705, 0.2968, 0.9159], ["Nb", 0.1765, 0.175, 0.66], ["O", 0.753, 0.3678, 0.6965], ["Mg", 0.337, 0.5043, 0.6615], ["O", 0.0213, 0.0058, 0.9583], ["O", 0.6912, 0.0501, 0.679], ["O", 0.3135, 0.8009, 0.745], ["O", 0.32, 0.7807, 0.9112], ["O", 0.0165, 0.6939, 0.9144], ["Nb", 0.7059, 0.156, 0.8884], ["Mg", 0.1865, 0.5683, 0.8266], ["O", 0.909, 0.753, 0.7247], ["O", 0.6743, 0.3088, 0.6383], ["Nb", 0.642, 0.47, 0.7908], ["O", 0.8581, 0.1615, 0.6332], ["O", 0.0003, 0.6759, 0.6779], ["Mg", 0.6986, 0.2112, 0.7598], ["O", 0.6227, 0.9787, 0.9038], ["O", 0.1176, 0.2483, 0.9034], ["O", 0.2905, 0.301, 0.6872], ["Nb", 0.6373, 0.8874, 0.7538], ["O", 0.305, 0.0903, 0.9176], ["O", 0.5786, 0.8582, 0.7926], ["Mg", 0.0042, 0.3407, 0.9501], ["O", 0.9008, 0.2776, 0.7539], ["O", 0.4973, 0.0077, 0.6371], ["O", 0.4756, 0.0007, 0.9591], ["O", 0.3296, 0.6779, 0.6368], ["O", 0.3036, 0.147, 0.6358], ["O", 0.6762, 0.8584, 0.6367], ["Nb", 0.2911, 0.4009, 0.774], ["Mg", 0.4216, 0.967, 0.7174], ["Mg", 0.8722, 0.6983, 0.8898], ["O", 0.5076, 0.6849, 0.6781], ["O", 0.8136, 0.6925, 0.6356], ["Mg", 0.9943, 0.8358, 0.6547], ["O", 0.8214, 0.8509, 0.6784], ["O", 0.8725, 0.1836, 0.8692], ["O", 0.9771, 0.5418, 0.7297], ["O", 0.6041, 0.1309, 0.8527], ["O", 0.3623, 0.6257, 0.8515], ["O", 0.0483, 0.536, 0.6358], ["Mg", 0.9149, 0.8125, 0.7651], ["O", 0.3419, 0.3192, 0.7428], ["Nb", 0.4927, 0.6924, 0.822], ["O", 0.6376, 0.3185, 0.9586], ["Nb", 0.2658, 0.1506, 0.7223], ["Nb", 0.6622, 0.2187, 0.6724], ["O", 0.1833, 0.3405, 0.9599], ["Nb", 0.0238, 0.3977, 0.7266], ["O", 0.3364, 0.8412, 0.682], ["O", 0.4851, 0.1357, 0.6874], ["O", 0.5084, 0.5326, 0.9598], ["O", 0.1273, 0.2851, 0.7908], ["O", 0.7224, 0.4295, 0.8218], ["O", 0.2153, 0.4702, 0.7418], ["Nb", 0.1581, 0.677, 0.9333], ["Mg", 0.8409, 0.9865, 0.9423], ["O", 0.8624, 0.1534, 0.9615], ["Nb", 0.8887, 0.4875, 0.8442], ["Mg", 0.3322, 0.6569, 0.7224], ["Nb", 0.4548, 0.1449, 0.9402], ["O", 0.1453, 0.4966, 0.9186], ["O", 0.7004, 0.5503, 0.9103], ["Mg", 0.4552, 0.7705, 0.8832], ["O", 0.002, 0.0084, 0.6354], ["O", 0.3495, 0.202, 0.9645], ["Mg", 0.3306, 0.5206, 0.941], ["O", 0.9864, 0.458, 0.8121], ["O", 0.8176, 0.9202, 0.7488], ["Nb", 0.2683, 0.868, 0.7783], ["O", 0.3455, 0.5745, 0.7948], ["O", 0.7947, 0.3872, 0.8759], ["O", 0.1533, 0.8113, 0.961], ["O", 0.9946, 0.1085, 0.6827], ["Nb", 0.832, 0.0286, 0.6598], ["O", 0.1949, 0.3327, 0.637], ["O", 0.5249, 0.7305, 0.7351], ["Nb", 0.1745, 0.6685, 0.6613], ["Mg", 0.9477, 0.2831, 0.7951], ["Nb", 0.0292, 0.3398, 0.8903], ["Mg", 0.9891, 0.8211, 0.9441], ["Nb", 0.8677, 0.5911, 0.7062], ["O", 0.3414, 0.0561, 0.7405], ["Mg", 0.9319, 0.9458, 0.7134], ["O", 0.4432, 0.0224, 0.7977], ["O", 0.6068, 0.029, 0.739], ["O", 0.1665, 0.8339, 0.6372], ["Nb", 0.659, 0.6628, 0.9337], ["O", 0.9641, 0.3135, 0.6942], ["O", 0.6097, 0.63, 0.8254], ["Mg", 0.4945, 0.8428, 0.94], ["O", 0.6617, 0.839, 0.9592], ["O", 0.0938, 0.0689, 0.7363], ["O", 0.7502, 0.643, 0.776], ["O", 0.0734, 0.4749, 0.8614], ["Mg", 0.3337, 0.0021, 0.6583], ["O", 0.012, 0.5158, 0.9613], ["O", 0.9336, 0.6643, 0.853], ["Mg", 0.1866, 0.1747, 0.9387], ["O", 0.558, 0.8741, 0.8446], ["O", 0.5133, 0.5324, 0.637], ["Nb", 0.6584, 0.671, 0.663]]}, "structure_after_r2scan": {"lattice_angstrom": [[9.567, 5.524, 0.0], [-9.567, 5.524, 0.0], [0.0, 0.0, 46.94]], "sites_fractional": [["Ga", 0.0036, 0.5028, 0.5981], ["Ga", 0.1669, 0.8324, 0.5983], ["Ga", 0.0005, 0.0004, 0.5966], ["Ga", 0.1707, 0.3355, 0.5979], ["Ga", 0.3329, 0.6692, 0.5975], ["Ga", 0.332, 0.1651, 0.5974], ["Ga", 0.5021, 0.5029, 0.5973], ["Ga", 0.6689, 0.8359, 0.5969], ["Ga", 0.5023, 0.0029, 0.5989], ["Ga", 0.6649, 0.3295, 0.5986], ["Ga", 0.8326, 0.669, 0.5981], ["Ga", 0.8342, 0.1679, 0.5957], ["N", 0.1678, 0.6685, 0.5835], ["N", 0.334, 0.9995, 0.5843], ["N", 0.167, 0.1684, 0.5837], ["N", 0.3347, 0.5027, 0.5843], ["N", 0.5008, 0.8351, 0.5845], ["N", 0.4999, 0.3339, 0.5849], ["N", 0.6675, 0.6686, 0.5834], ["N", 0.835, 0.0009, 0.5831], ["N", 0.6672, 0.1666, 0.5834], ["N", 0.833, 0.4997, 0.5858], ["N", 0.0013, 0.8334, 0.5841], ["N", 0.0038, 0.3359, 0.5846], ["Ga", 0.167, 0.6673, 0.5423], ["Ga", 0.3334, 0.9995, 0.5428], ["Ga", 0.1668, 0.1671, 0.5423], ["Ga", 0.3334, 0.5005, 0.5426], ["Ga", 0.5001, 0.8339, 0.5428], ["Ga", 0.5, 0.3333, 0.5428], ["Ga", 0.6669, 0.6671, 0.5422], ["Ga", 0.8335, 0.9997, 0.5419], ["Ga", 0.666, 0.1663, 0.5423], ["Ga", 0.8332, 0.4999, 0.5432], ["Ga", 0.0004, 0.8331, 0.5426], ["Ga", 0.0011, 0.3341, 0.5426], ["N", 0.0, 0.5, 0.5288], ["N", 0.1667, 0.8333, 0.5288], ["N", 0.0, 0.0, 0.5288], ["N", 0.1667, 0.3333, 0.5288], ["N", 0.3333, 0.6667, 0.5288], ["N", 0.3333, 0.1667, 0.5288], ["N", 0.5, 0.5, 0.5288], ["N", 0.6667, 0.8333, 0.5288], ["N", 0.5, 0.0, 0.5288], ["N", 0.6667, 0.3333, 0.5288], ["N", 0.8333, 0.6667, 0.5288], ["N", 0.8333, 0.1667, 0.5288], ["Ga", 0.0, 0.5, 0.4871], ["Ga", 0.1667, 0.8333, 0.4871], ["Ga", 0.0, 0.0, 0.4871], ["Ga", 0.1667, 0.3333, 0.4871], ["Ga", 0.3333, 0.6667, 0.4871], ["Ga", 0.3333, 0.1667, 0.4871], ["Ga", 0.5, 0.5, 0.4871], ["Ga", 0.6667, 0.8333, 0.4871], ["Ga", 0.5, 0.0, 0.4871], ["Ga", 0.6667, 0.3333, 0.4871], ["Ga", 0.8333, 0.6667, 0.4871], ["Ga", 0.8333, 0.1667, 0.4871], ["N", 0.1667, 0.6667, 0.4734], ["N", 0.3333, 1.0, 0.4734], ["N", 0.1667, 0.1667, 0.4734], ["N", 0.3333, 0.5, 0.4734], ["N", 0.5, 0.8333, 0.4734], ["N", 0.5, 0.3333, 0.4734], ["N", 0.6667, 0.6667, 0.4734], ["N", 0.8333, 1.0, 0.4734], ["N", 0.6667, 0.1667, 0.4734], ["N", 0.8333, 0.5, 0.4734], ["N", 0.0, 0.8333, 0.4734], ["N", 1.0, 0.3333, 0.4734], ["Ga", 0.1667, 0.6667, 0.4317], ["Ga", 0.3333, 1.0, 0.4317], ["Ga", 0.1667, 0.1667, 0.4317], ["Ga", 0.3333, 0.5, 0.4317], ["Ga", 0.5, 0.8333, 0.4317], ["Ga", 0.5, 0.3333, 0.4317], ["Ga", 0.6667, 0.6667, 0.4317], ["Ga", 0.8333, 1.0, 0.4317], ["Ga", 0.6667, 0.1667, 0.4317], ["Ga", 0.8333, 0.5, 0.4317], ["Ga", 0.0, 0.8333, 0.4317], ["Ga", 1.0, 0.3333, 0.4317], ["N", 0.0, 0.5, 0.4181], ["N", 0.1667, 0.8333, 0.4181], ["N", 0.0, 0.0, 0.4181], ["N", 0.1667, 0.3333, 0.4181], ["N", 0.3333, 0.6667, 0.4181], ["N", 0.3333, 0.1667, 0.4181], ["N", 0.5, 0.5, 0.4181], ["N", 0.6667, 0.8333, 0.4181], ["N", 0.5, 0.0, 0.4181], ["N", 0.6667, 0.3333, 0.4181], ["N", 0.8333, 0.6667, 0.4181], ["N", 0.8333, 0.1667, 0.4181], ["Ga", 0.0, 0.5, 0.3764], ["Ga", 0.1667, 0.8333, 0.3764], ["Ga", 0.0, 0.0, 0.3764], ["Ga", 0.1667, 0.3333, 0.3764], ["Ga", 0.3333, 0.6667, 0.3764], ["Ga", 0.3333, 0.1667, 0.3764], ["Ga", 0.5, 0.5, 0.3764], ["Ga", 0.6667, 0.8333, 0.3764], ["Ga", 0.5, 0.0, 0.3764], ["Ga", 0.6667, 0.3333, 0.3764], ["Ga", 0.8333, 0.6667, 0.3764], ["Ga", 0.8333, 0.1667, 0.3764], ["N", 0.1667, 0.6667, 0.3628], ["N", 0.3333, 1.0, 0.3628], ["N", 0.1667, 0.1667, 0.3628], ["N", 0.3333, 0.5, 0.3628], ["N", 0.5, 0.8333, 0.3628], ["N", 0.5, 0.3333, 0.3628], ["N", 0.6667, 0.6667, 0.3628], ["N", 0.8333, 1.0, 0.3628], ["N", 0.6667, 0.1667, 0.3628], ["N", 0.8333, 0.5, 0.3628], ["N", 0.0, 0.8333, 0.3628], ["N", 1.0, 0.3333, 0.3628], ["H", 0.3333, 1.0, 0.341], ["H", 0.1667, 0.1667, 0.341], ["H", 0.3333, 0.5, 0.341], ["H", 0.5, 0.8333, 0.341], ["H", 0.6667, 0.6667, 0.341], ["H", 0.6667, 0.1667, 0.341], ["H", 0.8333, 0.5, 0.341], ["H", 0.0, 0.8333, 0.341], ["H", 1.0, 0.3333, 0.341], ["Ga", 0.0013, 0.5015, 0.9994], ["Ga", 0.1654, 0.8315, 0.001], ["Ga", 0.0019, 0.0018, 0.9977], ["Ga", 0.1697, 0.3323, 0.9997], ["Ga", 0.3298, 0.6665, 0.001], ["Ga", 0.3344, 0.1699, 0.0032], ["Ga", 0.5015, 0.5018, 0.0006], ["Ga", 0.6666, 0.8326, 0.9992], ["Ga", 0.4978, 0.9993, 0.0005], ["Ga", 0.6621, 0.3315, 0.9971], ["Ga", 0.8277, 0.6655, 0.001], ["Ga", 0.8344, 0.1634, 0.9985], ["N", 0.1644, 0.666, 0.0147], ["N", 0.3318, 0.9989, 0.0142], ["N", 0.1644, 0.1653, 0.014], ["N", 0.3332, 0.5002, 0.0138], ["N", 0.5, 0.8341, 0.0134], ["N", 0.5033, 0.337, 0.0143], ["N", 0.6641, 0.6681, 0.0148], ["N", 0.8345, 0.9975, 0.0131], ["N", 0.6671, 0.1671, 0.0121], ["N", 0.8307, 0.497, 0.012], ["N", 0.9988, 0.834, 0.0131], ["N", 0.0014, 0.3338, 0.0128], ["Ga", 0.1661, 0.6663, 0.0556], ["Ga", 0.3331, 0.9993, 0.0557], ["Ga", 0.1651, 0.1662, 0.0554], ["Ga", 0.3333, 0.4998, 0.0552], ["Ga", 0.5006, 0.8336, 0.0551], ["Ga", 0.5018, 0.3349, 0.0555], ["Ga", 0.6661, 0.6672, 0.0556], ["Ga", 0.8337, 0.9994, 0.0546], ["Ga", 0.6673, 0.1673, 0.0544], ["Ga", 0.8327, 0.499, 0.0544], ["Ga", 0.9998, 0.8342, 0.0548], ["Ga", 0.0002, 0.3334, 0.0545], ["N", 0.0, 0.5, 0.069], ["N", 0.1667, 0.8333, 0.069], ["N", 0.0, 0.0, 0.069], ["N", 0.1667, 0.3333, 0.069], ["N", 0.3333, 0.6667, 0.069], ["N", 0.3333, 0.1667, 0.069], ["N", 0.5, 0.5, 0.069], ["N", 0.6667, 0.8333, 0.069], ["N", 0.5, 0.0, 0.069], ["N", 0.6667, 0.3333, 0.069], ["N", 0.8333, 0.6667, 0.069], ["N", 0.8333, 0.1667, 0.069], ["Ga", 0.0, 0.5, 0.1107], ["Ga", 0.1667, 0.8333, 0.1107], ["Ga", 0.0, 0.0, 0.1107], ["Ga", 0.1667, 0.3333, 0.1107], ["Ga", 0.3333, 0.6667, 0.1107], ["Ga", 0.3333, 0.1667, 0.1107], ["Ga", 0.5, 0.5, 0.1107], ["Ga", 0.6667, 0.8333, 0.1107], ["Ga", 0.5, 0.0, 0.1107], ["Ga", 0.6667, 0.3333, 0.1107], ["Ga", 0.8333, 0.6667, 0.1107], ["Ga", 0.8333, 0.1667, 0.1107], ["N", 0.1667, 0.6667, 0.1243], ["N", 0.3333, 1.0, 0.1243], ["N", 0.1667, 0.1667, 0.1243], ["N", 0.3333, 0.5, 0.1243], ["N", 0.5, 0.8333, 0.1243], ["N", 0.5, 0.3333, 0.1243], ["N", 0.6667, 0.6667, 0.1243], ["N", 0.8333, 1.0, 0.1243], ["N", 0.6667, 0.1667, 0.1243], ["N", 0.8333, 0.5, 0.1243], ["N", 0.0, 0.8333, 0.1243], ["N", 1.0, 0.3333, 0.1243], ["Ga", 0.1667, 0.6667, 0.166], ["Ga", 0.3333, 1.0, 0.166], ["Ga", 0.1667, 0.1667, 0.166], ["Ga", 0.3333, 0.5, 0.166], ["Ga", 0.5, 0.8333, 0.166], ["Ga", 0.5, 0.3333, 0.166], ["Ga", 0.6667, 0.6667, 0.166], ["Ga", 0.8333, 1.0, 0.166], ["Ga", 0.6667, 0.1667, 0.166], ["Ga", 0.8333, 0.5, 0.166], ["Ga", 0.0, 0.8333, 0.166], ["Ga", 1.0, 0.3333, 0.166], ["N", 0.0, 0.5, 0.1796], ["N", 0.1667, 0.8333, 0.1796], ["N", 0.0, 0.0, 0.1796], ["N", 0.1667, 0.3333, 0.1796], ["N", 0.3333, 0.6667, 0.1796], ["N", 0.3333, 0.1667, 0.1796], ["N", 0.5, 0.5, 0.1796], ["N", 0.6667, 0.8333, 0.1796], ["N", 0.5, 0.0, 0.1796], ["N", 0.6667, 0.3333, 0.1796], ["N", 0.8333, 0.6667, 0.1796], ["N", 0.8333, 0.1667, 0.1796], ["Ga", 0.0, 0.5, 0.2213], ["Ga", 0.1667, 0.8333, 0.2213], ["Ga", 0.0, 0.0, 0.2213], ["Ga", 0.1667, 0.3333, 0.2213], ["Ga", 0.3333, 0.6667, 0.2213], ["Ga", 0.3333, 0.1667, 0.2213], ["Ga", 0.5, 0.5, 0.2213], ["Ga", 0.6667, 0.8333, 0.2213], ["Ga", 0.5, 0.0, 0.2213], ["Ga", 0.6667, 0.3333, 0.2213], ["Ga", 0.8333, 0.6667, 0.2213], ["Ga", 0.8333, 0.1667, 0.2213], ["N", 0.1667, 0.6667, 0.235], ["N", 0.3333, 1.0, 0.235], ["N", 0.1667, 0.1667, 0.235], ["N", 0.3333, 0.5, 0.235], ["N", 0.5, 0.8333, 0.235], ["N", 0.5, 0.3333, 0.235], ["N", 0.6667, 0.6667, 0.235], ["N", 0.8333, 1.0, 0.235], ["N", 0.6667, 0.1667, 0.235], ["N", 0.8333, 0.5, 0.235], ["N", 0.0, 0.8333, 0.235], ["N", 1.0, 0.3333, 0.235], ["H", 0.3333, 1.0, 0.2567], ["H", 0.1667, 0.1667, 0.2567], ["H", 0.3333, 0.5, 0.2567], ["H", 0.5, 0.8333, 0.2567], ["H", 0.6667, 0.6667, 0.2567], ["H", 0.6667, 0.1667, 0.2567], ["H", 0.8333, 0.5, 0.2567], ["H", 0.0, 0.8333, 0.2567], ["H", 1.0, 0.3333, 0.2567], ["O", 0.6837, 0.5476, 0.6868], ["Mg", 0.498, 0.8425, 0.6594], ["O", 0.1621, 0.0004, 0.6825], ["Mg", 0.7342, 0.3836, 0.9204], ["O", 0.5573, 0.2636, 0.7712], ["O", 0.2025, 0.7201, 0.8063], ["O", 0.4946, 0.6605, 0.9167], ["O", 0.0487, 0.8144, 0.7778], ["O", 0.361, 0.3255, 0.7993], ["O", 0.6077, 0.1732, 0.9122], ["O", 0.2029, 0.5443, 0.6878], ["O", 0.8051, 0.6749, 0.9627], ["O", 0.6888, 0.011, 0.8109], ["O", 0.3224, 0.6709, 0.962], ["Nb", 0.5183, 0.9229, 0.8267], ["O", 0.8254, 0.8108, 0.9161], ["O", 0.9109, 0.3129, 0.9097], ["Nb", 0.1768, 0.1749, 0.6599], ["O", 0.7554, 0.3486, 0.6896], ["Mg", 0.344, 0.5197, 0.6597], ["O", 0.0157, 0.0025, 0.9573], ["O", 0.6795, 0.0253, 0.6797], ["O", 0.2443, 0.7453, 0.7453], ["O", 0.3181, 0.7875, 0.9143], ["O", 0.0109, 0.688, 0.9141], ["Nb", 0.7323, 0.1513, 0.8854], ["Mg", 0.1106, 0.5314, 0.8197], ["O", 0.8546, 0.6897, 0.7283], ["O", 0.6444, 0.29, 0.6368], ["Nb", 0.5628, 0.3884, 0.7968], ["O", 0.8327, 0.154, 0.6348], ["O", 0.0029, 0.6608, 0.6828], ["Mg", 0.5898, 0.1073, 0.7728], ["O", 0.734, 0.0144, 0.9054], ["O", 0.1179, 0.2459, 0.9033], ["O", 0.2797, 0.2619, 0.6914], ["Nb", 0.5607, 0.7951, 0.7623], ["O", 0.3205, 0.0995, 0.9152], ["O", 0.4941, 0.749, 0.8008], ["Mg", 0.0133, 0.3301, 0.9456], ["O", 0.7947, 0.1999, 0.7715], ["O", 0.4974, 0.0024, 0.638], ["O", 0.4716, 0.9882, 0.9601], ["O", 0.3294, 0.6732, 0.6375], ["O", 0.3015, 0.1388, 0.6362], ["O", 0.6779, 0.8504, 0.6366], ["Nb", 0.2062, 0.3193, 0.7807], ["Mg", 0.3856, 0.9218, 0.7189], ["Mg", 0.8595, 0.6841, 0.8895], ["O", 0.5176, 0.6852, 0.6787], ["O", 0.8225, 0.6936, 0.6367], ["Mg", 0.999, 0.8367, 0.6585], ["O", 0.8207, 0.8488, 0.6803], ["O", 0.8955, 0.215, 0.8589], ["O", 0.8973, 0.4762, 0.7369], ["O", 0.5812, 0.048, 0.858], ["O", 0.2712, 0.4866, 0.8633], ["O", 0.0435, 0.526, 0.6365], ["Mg", 0.8461, 0.7219, 0.7698], ["O", 0.2492, 0.2483, 0.7475], ["Nb", 0.403, 0.5797, 0.8323], ["O", 0.6285, 0.3098, 0.9577], ["Nb", 0.208, 0.0956, 0.7226], ["Nb", 0.6428, 0.1873, 0.6685], ["O", 0.1858, 0.3343, 0.96], ["Nb", 0.9278, 0.3251, 0.7467], ["O", 0.3239, 0.828, 0.6815], ["O", 0.4791, 0.1129, 0.6883], ["O", 0.509, 0.5265, 0.9614], ["O", 0.0444, 0.2007, 0.7975], ["O", 0.6556, 0.3565, 0.8266], ["O", 0.1298, 0.415, 0.7541], ["Nb", 0.151, 0.6748, 0.9345], ["Mg", 0.8337, 0.9893, 0.939], ["O", 0.8627, 0.1572, 0.9608], ["Nb", 0.8402, 0.4538, 0.845], ["Mg", 0.2518, 0.5808, 0.7298], ["Nb", 0.4578, 0.1336, 0.9398], ["O", 0.1765, 0.5136, 0.9144], ["O", 0.6909, 0.5362, 0.9116], ["Mg", 0.3517, 0.6605, 0.8897], ["O", 0.999, 0.005, 0.6362], ["O", 0.3414, 0.178, 0.9645], ["Mg", 0.3331, 0.5137, 0.9436], ["O", 0.9166, 0.4024, 0.8119], ["O", 0.7417, 0.8288, 0.7565], ["Nb", 0.2205, 0.8339, 0.7771], ["O", 0.2552, 0.4914, 0.8042], ["O", 0.761, 0.3593, 0.8785], ["O", 0.1434, 0.804, 0.9617], ["O", 0.0007, 0.1383, 0.6789], ["Nb", 0.8323, 0.0239, 0.6607], ["O", 0.2055, 0.3364, 0.6377], ["O", 0.4441, 0.6439, 0.7422], ["Nb", 0.1654, 0.6547, 0.6631], ["Mg", 0.8706, 0.1988, 0.8123], ["Nb", 0.0661, 0.3607, 0.8843], ["Mg", 0.9791, 0.8161, 0.9434], ["Nb", 0.8449, 0.5489, 0.7055], ["O", 0.2941, 0.0081, 0.7413], ["Mg", 0.8488, 0.8635, 0.7212], ["O", 0.4233, 0.9737, 0.7992], ["O", 0.5374, 0.9403, 0.7469], ["O", 0.1593, 0.822, 0.638], ["Nb", 0.6558, 0.655, 0.9343], ["O", 0.8993, 0.2324, 0.7155], ["O", 0.536, 0.5387, 0.8332], ["Mg", 0.4872, 0.8279, 0.9413], ["O", 0.6608, 0.8343, 0.9593], ["O", 0.0308, 0.0008, 0.7328], ["O", 0.6781, 0.5578, 0.7813], ["O", 0.0377, 0.4956, 0.8599], ["Mg", 0.3234, 0.989, 0.6587], ["O", 0.0231, 0.5063, 0.9598], ["O", 0.8752, 0.6302, 0.8507], ["Mg", 0.1886, 0.1685, 0.9377], ["O", 0.4448, 0.7571, 0.8525], ["O", 0.5131, 0.5314, 0.6364], ["Nb", 0.6599, 0.6643, 0.6618]]}, "definitions": "The barrier for holes is the channel's valence edge less the insulator's, and that for electrons is the insulator's conduction edge less the channel's. By our own rule, the glass's valence edge passes over one filled level for every 20 anions, which in oxides usually puts it 0.2 to 0.7 eV under the highest, and with nitrogen can put it further. Its conduction edge passes over up to as many empty levels that are spread over fewer than ten atoms.", "run_times": ["r²SCAN and HSE06 on the channel's crystal (4 atoms): 11 s on 16 vCPUs (Intel Xeon).", "melt, quench and vibrations of the glass with PET-MAD, 6 runs (110 atoms): 2,274 to 3,875 s each on 4 vCPUs (AMD EPYC).", "r²SCAN relaxation of the glass in the DFT code, 6 runs (110 atoms): 249 to 923 s each on 16 vCPUs (AMD EPYC, Intel Xeon).", "levels of the glass in the DFT code, once with HSE06 and twice with dielectric-dependent PBE0, 6 runs (110 atoms): 264 to 522 s each on 16 vCPUs (AMD EPYC, Intel Xeon).", "melt and quench of the insulator on the channel with PET-MAD, 10 runs (287 atoms): 657 to 1,606 s each on 16 vCPUs (AMD EPYC, Intel Xeon).", "r²SCAN relaxation of the stack in the DFT code, 10 runs (377 atoms): 458 to 777 s each on 16 vCPUs (AMD EPYC, Intel Xeon)."]}